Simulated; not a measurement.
{"formula": "BaRhF6", "space_group": "Fm-3m", "property": "magnetic ordering temperature, exchange couplings and magnons", "method": {"name": "r²SCAN fit to collinear orders' energies, with a classical Monte Carlo", "program": "The DFT code and UppASD 6.0.2", "known_error": "On insulators in our tests, it came within a quarter of the measured ordering temperature for 8 of 17, and was mostly too high."}, "notes": ["These values belong to the calculated collinear order, which may well not be the real one, and another order would have others.", "The couplings are from the energies of collinear orders, with the relaxed crystal held. 10 runs were made, in cells of up to 32 atoms. The k-meshes have 32 to 64 points. The order's distortion, which is averaged out of the structure, is left out of these runs too. It lowers the calculated order, so the model can understate that order's stability and its ordering temperature.", "The Curie–Weiss temperature is much rougher than an ordering temperature, and can have the wrong sign where couplings compete.", "With the same couplings, quantum spins S would have mean-field and Curie–Weiss temperatures (S + 1)/S times as large as these classical ones.", "The remaining notes are on the crystal's structure and ground state.", "r²SCAN can choose the wrong magnetic order, or give one to a crystal that really has none."], "caution": "Some of these results are doubtful; see the notes after them.", "values": {"neel_temperature_K": null}, "structure": {"cell": {"a": 8.98}, "sites": [["Ba", "4a", 0, 0, 0], ["Rh", "4b", 0.5, 0.5, 0.5], ["F", "24e", 0.2869, 0, 0]], "relaxed_in": "r²SCAN", "starting_structure": "a calculated one from the Alexandria database"}, "ground_state": {"method": "r²SCAN", "program": "dft", "energy_above_hull_meV_per_atom": 95, "magnetic_order": "antiferromagnetic", "kind_of_order_is_decided_in_this_method": false}, "notes_on_the_results": {"notes": ["Those differ slightly, which adds to the error of any difference between the runs, and can by itself fail a check.", "The fit is too poor for any of the figures below to be given as a value. Such a misfit comes from couplings of more than two spins, from orbitals that are filled differently in different orders, or from longer couplings than could be fitted.", "They are fitted to E = −Σ J e·e over pairs of unit vectors, so a positive J favours parallel spins. There are 2 couplings, out to 9.0 Å, which take in those of longer bonds. Of the couplings, 1 is too small to tell from none, and taken as none. The fit misses the energies by 5.4 meV per spin, where those energies span 15 meV per spin. The spins are Rh 1.0 μB, by the orders' net moments.", "The chief couplings in meV, each with the first atom's number of such neighbours and how their spins lie: Rh–Rh −1.05 (12 at 6.35 Å, 67% opposed).", "All of one atom's couplings add up to: Rh +4.22 meV. In such a sum each counts as positive where it favours this order. In the model, parallel spins lie 8.4 meV per spin above this order, with the structure held.", "In the model this order is stable against every small turn, so no spiral, canting or other order lies lower.", "In a classical Monte Carlo (UppASD) it orders at 5.4 K, against 16 K in mean field. In two directions or three the order has next to no stiffness against a slow twist, since its couplings are weak there, or cancel. The Monte Carlo's figure then rests on what little holds the order together, and on the shape of the sample that was simulated, so it isn't given as a value. Whether and where the real crystal orders would also depend on quantum fluctuations and on the anisotropy, which is left out. The Curie–Weiss temperature is −49 K for these classical spins.", "Magnons, by UppASD's linear spin-wave theory without anisotropy: their band is 17 meV wide, and long waves travel at 11 km/s in the fastest direction. The long waves' speed in the slowest direction couldn't be settled.", "The remaining notes are on the crystal's structure and ground state.", "The crystal lies 95 meV per atom above another structure of this formula, one built by analogy with a form of BaIrF₆, in space group R-3.", "Another structure of this formula, one from the Materials Project in space group R-3m, lies 90 meV per atom below the crystal.", "The magnetic order is undecided, since the lowest states are too close to rank with confidence.", "The gap depends on the order: in r²SCAN and on the same k-points, another state, with a net moment of 1.0 μB per formula unit, has a gap that is 0.09 eV narrower.", "A distortion to a lower symmetry strains the crystal by up to 0.3% and shifts atoms by up to 0.04 Å, which is averaged out in the structure that is given.", "Without a U, the gap in r²SCAN of a compound with moments on an open d shell can be several times too narrow.", "The ground state leaves out spin–orbit coupling, which is strong on Rh, and can change or remove the moments, and with them the order and any gap."]}, "run_times": {"this_property": ["r²SCAN single point, 4 runs (16 atoms, 64 k-points, spin-polarised): 34 to 41 s each on 4 vCPUs (Intel Xeon), summing to 2.5 min.", "r²SCAN single point, 4 runs (32 atoms, 36 k-points, spin-polarised): 12 to 40 s each on 16 vCPUs, summing to 1.8 min.", "r²SCAN single point, 2 runs (32 atoms, 32 k-points, spin-polarised): 15 to 24 s each on 16 vCPUs (AMD EPYC).", "UppASD, classical Heisenberg Monte Carlo temperature scan with the model's ground state and spin waves (2 spins and 12 couplings per cell, supercells of some thousands of spins): 20 s on 16 vCPUs (AMD EPYC).", "Together these used 54 vCPU-minutes."]}}